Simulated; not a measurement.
{"formula": "ZnF2·2H2O", "space_group": "C2/m", "property": "band gap", "method": {"name": "HSE06, without phonons or spin–orbit coupling, but for the values that name the coupling", "program": "dft"}, "notes": ["Coordinates of k are in the reciprocal axes of the conventional cell."], "structure": {"cell": {"a": 6.279, "b": 7.591, "c": 3.101, "beta": 101.32}, "sites": [["Zn", "2a", 0, 0, 0], ["O", "4g", 0, 0.264, 0], ["H", "8j", 0.1049, 0.3394, 0.1903], ["F", "4i", 0.2235, 0, 0.5758]], "relaxed_in": "r²SCAN+rVV10", "starting_structure": "a calculated one, made by putting other elements into a structure from the Materials Project or the Crystallography Open Database and relaxing it with the learned potential PET-OMat"}, "values": {"band_gap_eV": 6.75, "gap_type": "indirect", "valence_top_at": "zone-boundary point k = (0, 1, 0)", "conduction_bottom_at": "Γ", "least_direct_gap_eV": 6.89, "least_direct_gap_at": "Γ", "band_gap_with_spin_orbit_eV": 6.75}, "ground_state": {"method": "r²SCAN+rVV10", "program": "dft", "energy_above_hull_meV_per_atom": 2, "band_gap_eV": 5.23, "magnetic_order": "none"}, "notes_on_the_results": {"notes": ["Spin–orbit coupling doesn't change the gap in r²SCAN on this structure, and so is taken not to change HSE06's."], "on_the_method": {"known_error": "In our tests on 19 crystals other than halides to which it gave over 6 eV, HSE06 missed the measured gap, mostly an edge of absorption, by 0.65 eV on average, and was usually too narrow."}}, "run_times": {"this_property": ["HSE06 single point with band energies (9 atoms, 81 k-points, bands at 5 k-points): 5 s on 16 vCPUs (Intel Xeon).", "r²SCAN single point, 2 runs (9 atoms): 3 s (135 k-points) and 5 s (540 k-points) on 4 vCPUs (AMD EPYC).", "r²SCAN single point with band energies, 3 runs (9 atoms, 135 k-points): from 3 s (bands at 26 k-points) to 6 s (bands at 261 k-points) on 4 vCPUs (AMD EPYC), summing to 12 s.", "r²SCAN+SOC single point with band energies (9 atoms, 135 k-points, with a search for the band edges over many further k-points): 12 s on 16 vCPUs (AMD EPYC).", "Together these used 5.9 vCPU-minutes.", "Of these, the runs added for a study of the band edges with spin–orbit coupling (methods run: r²SCAN, r²SCAN+SOC) used 4.5 vCPU-minutes.", "A calculation may also rest on runs that weren't added for it."]}}